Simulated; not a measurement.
{"fragment": "MoCl5", "formula": "MoCl5", "face": "tetragonal MoSi₂(110)", "about": "Part of a network of reactions for the thermal atomic layer deposition of MoSi2 on itself. The slab was cut from the crystal at rev-vdW-DF2's lattice (a = 3.215, c = 7.867 Å), and is 6.8 Å thick, with its lowest 50% of atoms held and Mo and Si outermost. In rev-vdW-DF2 its surface energy is 8% above that of the lowest face that was tried, (112), at chemical potentials midway between those of the film's equilibria with its two neighbouring solids. In rev-vdW-DF2's tests of this slab with Cl, CO and an adatom, a finer k-mesh than the energies' moved an energy of adsorption by up to 0.005 eV (0.2%), a wider cell (where the site was the same) by 0.007 eV (0.3%), and more held layers by 0.04 eV (2.1%), where the percentages are of those energies' mean size. The film is taken to be this form of the crystal, though it may grow in another, or be amorphous.", "method": "Plane-wave PAW DFT. rev-vdW-DF2 made the structures and vibrations, from starts that learned potentials proposed, and r²SCAN+rVV10, optB88-vdW and RPBE are single points on those structures. optB88-vdW is close kin to rev-vdW-DF2, so their agreement shows little, and RPBE has no dispersion, so it binds large fragments too weakly. A star marks what is adsorbed. Each fragment is alone in its cell on a clean face, where a film that grows is crowded and rough. Energies are electronic, with no zero-point energy unless they say so. The slab is Mo28Si56, with its lowest 42 atoms held, in a cell of 1.25 nm² by 25 Å, with a dipole correction. Its k-mesh is 2×2 shifted for structures and 3×3 for energies, which are extrapolated from a Gaussian smearing of 0.2 eV. Each energy had a search for lower electronic states. rev-vdW-DF2's also tested for a magnet, and the other methods have spin only where it found one. Free molecules and solids were relaxed in rev-vdW-DF2 too, in cells and meshes of their own, and each method has one cutoff for them and the slab. Atoms count as bonded within 1.22 times the sum of their covalent radii plus 0.1 Å, and hollows of different stacking aren't told apart. Wavenumbers are with the slab held still, so by the reduced mass the stretch of a bond to one of its atoms is too low, by up to about half where that atom is much the lighter.", "search": "The learned potential PET-MAD relaxed 112 starts, which were made by bringing the free molecule down onto the face, and as that could put its centre on the slab, 72 more that were docked. It then tried 96 changes to the lowest. Another learned potential relaxed 144 more starts. DFT relaxed 2 of the proposed structures.", "known_errors": ["Against 9 binding energies of H, O and small molecules on Ru, Rh and Ir, derived from measurements, the mean absolute error was 0.33 eV (29% of the mean size) in rev-vdW-DF2, 0.49 (43%) in r²SCAN+rVV10, 0.33 (29%) in optB88-vdW and 0.29 (25%) in RPBE. In rev-vdW-DF2, all of them were too strong. RPBE's error is mostly that of NH₃ and two alkanes, which it binds too weakly or not at all. In rev-vdW-DF2, 7 differences between them of over 0.2 eV (0.61 on average) were 25% off, and 100% had the right sign. So rev-vdW-DF2 missed our pass mark (0.2 eV and 25%, with differences under 50% off and 85% right in sign). Trends between faces are barely tested. No measured case had a halogen, a precursor or a large ligand, or was on Mo or a compound.", "In all 26 whole reactions that were checked against tabulated enthalpies (of metal halides, carbonyls and RuO₄), all four methods put the way from the gaseous precursor to the film too far uphill, by a mean 1.6 to 1.9 eV a molecule (47% to 57% of the mean size). Their spread doesn't show this error, and how it's shared among the steps is unknown.", "A random 75 early fragments were searched again, about three times as hard and from another seed. In rev-vdW-DF2 that found a state over 0.1 eV lower (3% of a mean formation energy) in 6 of them, by at most 0.8 eV. The larger ones among them had had about 50 to 65 starts on PET-MAD, where later ones have 112."], "first_starts_that_became_something_else_on_PET-MAD": {"MoCl4* + Cl*": 8}, "adsorption_energy_eV": {"reaction": "MoCl5(g) → MoCl5*", "unpaired_electrons_in_the_gas": 1, "rev-vdW-DF2": -5.8, "r²SCAN+rVV10": -6.05, "optB88-vdW": -5.74, "RPBE": -3.82, "range": "2.23 eV, 42% of their mean size (0.31 eV without RPBE)", "signs": "agree"}, "formation_energy_eV": {"reaction": "Mo(solid) + 5 HCl(g) → MoCl5* + 2.5 H2(g)", "rev-vdW-DF2": -6.47, "r²SCAN+rVV10": -6.82, "optB88-vdW": -6.76, "RPBE": -4.3, "range": "2.52 eV, 41% of their mean size (0.35 eV without RPBE)", "signs": "agree"}, "desorption": {"about": "Whole, by detailed balance with an ideal gas, assuming that every collision sticks with no barrier, on 15 sites a nm². It may react sooner. The adsorbate's atoms vibrate harmonically on a rigid slab, with imaginary modes and those under 50 cm⁻¹ raised to that, which understates the entropy of what is loosely bound.", "°C": [200, 300, 400], "rev-vdW-DF2_zero_point_change_on_adsorbing_eV": 0.03, "free_energy_of_adsorption_at_10_Pa_eV": {"rev-vdW-DF2": [-4.32, -4.02, -3.73], "r²SCAN+rVV10": [-4.56, -4.27, -3.97], "optB88-vdW": [-4.25, -3.96, -3.67], "RPBE": [-2.33, -2.04, -1.74]}, "log10_rate_constant_per_s": {"rev-vdW-DF2": [-42.3, -31.7, -24.3], "r²SCAN+rVV10": [-44.9, -33.9, -26.1], "optB88-vdW": [-41.6, -31.2, -23.8], "RPBE": [-21.1, -14.3, -9.4], "range": [23.8, 19.6, 16.7], "range_without_RPBE": [3.3, 2.7, 2.3]}}, "in_rev-vdW-DF2": {"bonded": "Mo to 2 Mo and 2 Si; Cl to 1 Mo and 1 Si (×2); Cl to 1 Mo (×2)", "bonds_to_the_slab_Å": {"Mo1–Si(s)": [2.53, 2.53], "Mo1–Mo(s)": [3.12, 3.12], "Cl2–Si(s)": [2.69], "Cl2–Mo(s)": [2.76], "Cl3–Mo(s)": [2.44], "Cl5–Si(s)": [2.69], "Cl5–Mo(s)": [2.76], "Cl6–Mo(s)": [2.44]}, "own_bonds_Å": {"Mo1–Cl2": 2.56, "Mo1–Cl3": 2.44, "Mo1–Cl4": 2.38, "Mo1–Cl5": 2.56, "Mo1–Cl6": 2.44}, "bader_charge_e": -1.35, "bader_charges_e": {"Mo1": 1.23, "Cl2": -0.53, "Cl3": -0.51, "Cl4": -0.51, "Cl5": -0.53, "Cl6": -0.51}, "work_function_eV": {"clean": 4.45, "with_it": 5.82}, "d_band_centre_of_the_bonded_atoms_when_clean_eV": -0.11, "moment_of_the_cell_μB": 0.72, "largest_move_of_a_slab_atom_Å": 0.09, "wavenumbers_cm-1": "59 68 77 94 118 126 146 150 160 171 171 218 224 239 253 281 297 343", "poses_and_their_eV_above_it_on_the_structures_mesh": [["Mo to 2 Mo and 2 Si; Cl to 1 Mo and 1 Si (×2); Cl to 1 Mo (×2)", 0.0], ["Mo to 2 Mo and 2 Si; Cl to 1 Mo (×2); Cl to 1 Mo and 1 Si (×2)", 0.15]], "structure_Å": "Mo1 0.00 0.00 2.13; Cl2 -2.51 0.49 2.37; Cl3 0.46 2.38 2.42; Cl4 0.00 0.00 4.51; Cl5 2.51 -0.49 2.37; Cl6 -0.46 -2.38 2.42; Si(s) 1.30 -0.25 -0.03; Si(s) -1.30 0.25 -0.03; Mo(s) -0.43 -2.21 -0.02; Mo(s) 0.43 2.21 -0.02; Mo(s) -3.81 0.73 -0.05; Mo(s) 3.81 -0.73 -0.05"}, "run_times": ["a search for a fragment's poses with the learned potential PET-MAD (90 atoms): 1,085 s on 16 vCPUs (Intel Xeon).", "relaxations with a learned potential, and not DFT (90 atoms): 13 s on one shared H100.", "rev-vdW-DF2 relaxation of a slab, 3 runs (84 to 90 atoms): 23 to 211 s each on 16 vCPUs (AMD EPYC, Intel Xeon).", "rev-vdW-DF2 single point on a slab, with a search for lower electronic states, 3 runs (84 to 90 atoms): 23 to 313 s each on 16 vCPUs (AMD EPYC).", "r²SCAN+rVV10 single point on a slab, with a search for lower electronic states, 2 runs (84 to 90 atoms): 89 to 688 s each on 16 vCPUs (AMD EPYC, Intel Xeon).", "optB88-vdW single point on a slab, with a search for lower electronic states, 2 runs (84 to 90 atoms): 34 to 256 s each on 16 vCPUs (AMD EPYC, Intel Xeon).", "RPBE single point on a slab, with a search for lower electronic states, 2 runs (84 to 90 atoms): 37 to 137 s each on 16 vCPUs (AMD EPYC).", "rev-vdW-DF2 force constants of an adsorbate by finite differences in the DFT code (90 atoms): 1,290 s on 16 vCPUs (AMD EPYC)."]}